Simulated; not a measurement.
{"formula": "Hg2OI", "space_group": "C2/c", "property": "electric field gradients and quadrupole couplings", "method": {"name": "r²SCAN+rVV10", "program": "dft", "known_error": "These runs use's own PAW data, which differ from the ground state's."}, "notes": ["The gradients are for atoms at rest. Vzz is the tensor's principal value of largest size. A coupling is the size of eQVzz/h, for the isotope's tabulated quadrupole moment Q (Stone, IAEA, INDC(NDS)-0833, 2021). A site's number counts its element's sites in the structure's order.", "Spin–orbit coupling is left out, which can move the gradients at and beside Hg and I. In our tests it moved some heavy elements' by next to nothing, and Bi's in Bi₂Se₃ by over half.", "The remaining notes are on the crystal's structure and ground state.", "The gap in r²SCAN+rVV10 is typically 20 to 30% too narrow, by our tests."], "structure": {"cell": {"a": 17.798, "b": 6.985, "c": 6.619, "beta": 101.97}, "sites": [["Hg", "8f", 0.0735, 0.161, 0.2772], ["Hg", "8f", 0.2477, 0.0978, 0.7251], ["O", "8f", 0.1966, 0.1453, 0.3359], ["I", "8f", 0.1115, 0.3293, 0.8157]], "relaxed_in": "r²SCAN+rVV10", "starting_structure": "a measured one from the Crystallography Open Database"}, "values": {"sites": {"Hg1": {"Vzz_1e21_V_per_m2": -58.1, "asymmetry": 0.05, "Vzz_axis": "towards a neighbouring O", "isotope": "201Hg", "quadrupole_coupling_size_MHz": 543, "highest_NQR_line_MHz": 272}, "Hg2": {"Vzz_1e21_V_per_m2": -42.3, "asymmetry": 0.23, "Vzz_axis": "towards a neighbouring O", "isotope": "201Hg", "quadrupole_coupling_size_MHz": 396, "highest_NQR_line_MHz": 200}, "O": {"Vzz_1e21_V_per_m2": -9.25, "asymmetry": 0.22, "isotope": "17O", "quadrupole_coupling_size_MHz": 5.73, "highest_NQR_line_MHz": 1.7}, "I": {"Vzz_1e21_V_per_m2": -14.3, "asymmetry": 0.6, "isotope": "127I", "quadrupole_coupling_size_MHz": 239, "highest_NQR_line_MHz": 67.4}}}, "ground_state": {"method": "r²SCAN+rVV10", "program": "dft", "energy_above_hull_meV_per_atom": 0, "magnetic_order": "none"}, "notes_on_the_results": {"notes": ["We haven't compared a gradient at Hg1 and Hg2 with measurement, so the known error doesn't cover it.", "The remaining notes are on the crystal's structure and ground state.", "An estimate puts this formula's other structure higher. It rests on a stored DFT result in the DFT code's r²SCAN+D4, shifted by a fit to the scale of the DFT code's r²SCAN+rVV10. Only the shift depends on a structure that a learned potential relaxed."]}, "run_times": {"this_property": ["r²SCAN+rVV10 single point with electric field gradients (16 atoms, 120 k-points): 70 s on 4 vCPUs (Intel Xeon)."]}}